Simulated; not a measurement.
{"formula": "Y2InAl", "space_group": "Amm2", "property": "Bader charges", "method": {"name": "r²SCAN, with Bader's analysis of the density", "program": "our DFT code", "known_error": "In our tests on over 100 crystals, our DFT code's and VASP's mean charges of an element differed by 0.01 e in the median, and by about 0.3 e at most, in perchlorates, where our DFT code's match a calculation with all the electrons."}, "notes": ["A Bader charge is not an oxidation state: in a salt it's usually smaller, and in an alloy it also counts how the atoms share the space.", "Our own script averages the atoms' charges, and gives any maximum of the density on a bond between two like atoms of a non-metal or metalloid to those atoms.", "Electrons between the atoms, as in an electride, count as an atom's unless the density has a maximum there."], "caution": "The crystal's structure or ground state is in some doubt; see the notes after the results.", "values": {"mean_charges_e": {"Y": 1.54, "In": -2.0, "Al": -1.09}, "mean_basin_volumes_Å3": {"Y": 19.0, "In": 38.5, "Al": 31.2}}, "structure": {"cell": {"a": 4.272, "b": 4.467, "c": 11.284}, "sites": [["Y", "2a", 0, 0, 0], ["Y", "2b", 0.5, 0, 0.279], ["In", "2a", 0, 0, 0.7154], ["Al", "2b", 0.5, 0, 0.5609]], "relaxed_in": "r²SCAN", "starting_structure": "a calculated one from the Alexandria database"}, "ground_state": {"method": "r²SCAN", "program": "our DFT code", "energy_above_hull_meV_per_atom": 52, "magnetic_order": "ferromagnetic"}, "notes_on_the_results": {"notes": ["The remaining notes are on the crystal's structure and ground state.", "DFT often gives a metal weak moments that the real one lacks, so this one's may not be real."]}, "run_times": {"this_property": ["Our DFT code, r²SCAN single point with Bader charges (4 atoms, 1,944 k-points, spin-polarised): 72 s on 16 vCPUs (Intel Xeon)."]}}